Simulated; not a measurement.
{"formula": "Sr3Al2Sn2", "space_group": "Immm", "property": "phonon-limited electrical resistivity", "method": {"name": "Harmonic phonons and their coupling to the electrons by linear response in r²SCAN, without spin–orbit coupling, and then the Boltzmann equation, whose result our own script scales to the converged plasma energy", "program": "dft", "known_error": "In our tests it gave 0.35 to 1.6 times the measured resistivities of 37 compounds, and typically 0.85 times."}, "notes": ["The mesh of phonons stands for a supercell 13 Å wide. The electrons' smearing of 0.4 eV, with which the phonons were calculated, can hide a weak charge-density wave. For the sums over the Fermi surface, the phonons and their coupling were interpolated onto a much denser mesh.", "The resistivity that is given without an axis is the inverse of the conductivity's mean over directions, the mean free path is a mean too, and the plasma energy a root mean square.", "In our tests on 20 superconductors, λ in r²SCAN was typically 1.5 times the value inferred from experiment."], "caution": "Some of these results are doubtful; see the notes after them.", "values": {"resistivity_300K_microohm_cm": 78, "resistivity_by_axis_300K_microohm_cm": {"a": 49, "b": 63, "c": 490}, "resistivity_rise_300K_percent_per_K": 0.35, "resistivity_77K_microohm_cm": 14, "resistivity_of_8nm_wire_along_best_of_three_axes_300K_microohm_cm": 73, "current_weighted_mean_free_path_300K_nm": 6.7, "drude_lifetime_300K_fs": 12, "electronic_thermal_conductivity_by_wiedemann_franz_300K_W_per_m_K": 9.3, "plasma_energy_eV": 2.3, "plasma_energy_by_axis_eV": {"a": 2.8, "b": 2.7, "c": 0.91}, "root_mean_square_fermi_speed_1e6_m_per_s": 0.47, "states_of_both_spins_at_fermi_level_per_eV_per_atom": 0.3, "electron_phonon_coupling_lambda": 0.37, "transport_electron_phonon_coupling": 0.38, "phonon_energy_below_which_half_of_the_transport_coupling_lies_meV": 13, "phonon_energy_below_which_half_of_the_resistivity_at_77K_lies_meV": 12}, "structure": {"cell": {"a": 4.492, "b": 4.989, "c": 19.94}, "sites": [["Sr", "2a", 0, 0, 0], ["Sr", "4j", 0.5, 0, 0.1824], ["Al", "4i", 0, 0, 0.4367], ["Sn", "4j", 0.5, 0, 0.3592]], "relaxed_in": "r²SCAN", "starting_structure": "a measured one from the Crystallography Open Database"}, "ground_state": {"method": "r²SCAN", "program": "dft", "energy_above_hull_meV_per_atom": 0, "magnetic_order": "none"}, "notes_on_the_results": {"notes": ["The density of states is averaged over much less than 0.1 eV, and a mean over that range differs from it.", "In μΩ cm, the resistivity is 1207 times the transport coupling, λ_tr, over the square of the plasma energy in eV, times 0.97 for how fully 300 K excites the phonons, and times 0.94 for the rest: the current favours the states that scatter least, and the bands change within kT of the Fermi level. The rise with temperature and the value at 77 K are by Ziman's formula, which at 77 K lay 10 to 80% above the full Boltzmann equation in our tests.", "The wire is a square one along a, the best of three directions at right angles, whose walls scatter every electron diffusely. Wires in other directions may differ: in our two tests on cubic metals, they gave up to 7% more in NiAl, and about twice as much in ReO₃.", "The mean free path isn't scaled to the converged plasma energy, and its convergence with the mesh for the Fermi surface wasn't checked. With an eighth of the points on the mesh for the Fermi surface, the resistivity comes out 2% higher, and changes by up to 4% along single directions, and the wire's differs by 2%. The full mesh's density of states is within 3% of the converged one. The phonons' own mesh wasn't refined. The phonons were calculated directly at none of the wavevectors that would double the primitive cell, so an instability there could be missed."]}, "run_times": {"this_property": ["r²SCAN single point, 2 runs (7 atoms): 5 s (48 k-points) and 13 s (384 k-points) on 4 vCPUs (AMD EPYC).", "r²SCAN relaxation (7 atoms, 160 k-points, 2 steps): 7 s on 16 vCPUs (AMD EPYC).", "r²SCAN DFPT electron–phonon coupling with its ground state, Boltzmann resistivity and Eliashberg equations (7 atoms, 72 k-points, 9-point q-mesh, 1,944-point fine k- and q-mesh): 38 min on 16 vCPUs (AMD EPYC).", "Together these used 10 vCPU-hours."]}}